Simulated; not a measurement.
{"formula": "SbPO4", "space_group": "P2_1/m", "property": "relaxed structure and formation energy", "method": {"name": "r²SCAN+rVV10", "program": "dft", "known_error": "On layered crystals in our tests, it missed measured formation enthalpies by 0.08 eV per atom and volumes by 1.9% on average. Its competing phases and elements may have used any of our builds. Put on one zero, their energies agreed within 0.13 meV per atom in nine of ten, but about one magnetic run in fifty ended in another state."}, "notes": ["A learned potential took the relaxation's first steps, and DFT finished it. No distortion of lower symmetry was looked for, except any that an order of spins or orbitals brings, so the crystal may be unstable against one.", "The values with spin–orbit coupling rest on a further run, with no atom moved. All the others leave it out.", "The hull is built from a list of measured and predicted phases of these elements, in the same method. Most of those were relaxed by a learned potential and then loosely by DFT, which in a few left the potential's cell as it was.", "A label such as O1 counts that element's sites, in the structure's order.", "The formation energy is relative to rhombohedral Sb, black P (measured enthalpies usually start from red P or else from white P, which lies higher) and O₂ molecules.", "The gap in r²SCAN+rVV10 is typically 20 to 30% too narrow, by our tests."], "values": {"formation_energy_eV_per_atom": -2.068, "energy_above_hull_meV_per_atom": 0, "cohesive_energy_eV_per_atom": 5.02, "band_gap_eV": 4.6, "gap_is_direct": false, "least_direct_gap_eV": 5.0, "density_g_per_cm3": 4.46, "volume_Å3_per_atom": 13.45, "magnetic_order": "none", "formation_energy_with_spin_orbit_eV_per_atom": -2.06, "band_gap_with_spin_orbit_eV": 4.57, "least_direct_gap_with_spin_orbit_eV": 4.94, "dimensions_of_bonding": 2, "is_polar": false, "nearest_neighbours_Å": {"P–O": 1.52, "Sb–O": 2.0}, "neighbours": {"Sb": "6 O (4 at 2.00 to 2.19 and 2 at 2.88 Å) [1 more O at 2.98 Å]", "P": "4 O (2 at 1.52, 1 at 1.55 and 1 at 1.56 Å)", "O1": "1 P at 1.55 Å and 1 Sb at 2.05 Å (P–O–Sb 122°)", "O2": "1 P at 1.56 Å and 1 Sb at 2.00 Å (P–O–Sb 136°)", "O3": "1 P at 1.52 Å and 2 Sb at 2.19 and 2.88 Å"}, "shortest_distances_of_other_pairs_Å": {"Sb–P": 3.15}, "lowest_mixture_of_other_formulas": [{"formula": "Sb2P4O13", "space_group": "C2/c", "share_of_atoms": 0.704, "formation_energy_eV_per_atom": -2.127, "structure_is_by_analogy": true}, {"formula": "Sb5O6(PO4)", "space_group": "P2_12_12_1", "share_of_atoms": 0.296, "formation_energy_eV_per_atom": -1.681, "structure_is_from": "the Materials Project"}], "energy_above_that_mixture_meV_per_atom": -73}, "measured": ["Measured: density 4.45 g/cm³ (X-ray density)."], "structure": {"cell": {"a": 4.728, "b": 6.761, "c": 5.069, "beta": 94.91}, "sites": [["Sb", "2e", 0.2044, 0.25, 0.1733], ["P", "2e", 0.7227, 0.25, 0.6083], ["O", "2e", 0.3948, 0.25, 0.5523], ["O", "2e", 0.8277, 0.25, 0.3251], ["O", "4f", 0.1758, 0.5698, 0.2301]], "relaxed_in": "r²SCAN+rVV10", "before_relaxation": {"source": "a calculated one from the Materials Project", "space_group": "P2_1/m", "cell": {"a": 4.771, "b": 6.757, "c": 5.127, "beta": 95.23}, "sites": [["Sb", "2e", 0.2032, 0.25, 0.1781], ["P", "2e", 0.725, 0.25, 0.6078], ["O", "2e", 0.4006, 0.25, 0.5494], ["O", "2e", 0.832, 0.25, 0.3302], ["O", "4f", 0.1765, 0.5695, 0.2324]]}}, "notes_on_the_results": {"notes": ["Through its 6 O, Sb shares edges with 2 Sb and 1 P, and corners with 4 P. Through its 4 O, P shares an edge with 1 Sb, and corners with 4 Sb.", "The strongest bonds, judged by their lengths, form layers, and the shortest contact between those is Sb–O at 2.88 Å.", "Learned potentials relaxed some other structures of this formula and put them higher, and DFT didn't calculate them. The nearest are in space groups P2_1/c and Pnma, and are estimated to lie about 60 and 65 meV per atom higher.", "The relaxed crystal is itself among the listed phases, one from the Materials Project, and the Materials Project or the COD lists a sample in its space group.", "No moments survive from a start with parallel spins.", "The band gap is indirect, from a point near k = (0.03, 0.46, −0.5) to the zone-boundary point k = (0.5, 0, 0). The least direct gap lies at a point near k = (0, 0.25, 0.5). Here k is in the reciprocal axes of the conventional cell."]}, "run_times": {"relaxation_and_ground_state": ["r²SCAN+rVV10 single point, 2 runs (12 atoms): 5 s (36 k-points) and 14 s (60 k-points, spin-polarised) on 4 vCPUs (AMD EPYC).", "r²SCAN+rVV10 relaxation, 2 runs (12 atoms): 8 s (60 k-points, 10 steps) and 8 s (240 k-points, 2 steps) on 16 vCPUs (AMD EPYC).", "r²SCAN+rVV10 single point with band energies (12 atoms, 60 k-points, bands at 128 k-points): 6 s on 16 vCPUs (AMD EPYC).", "r²SCAN+rVV10 single point with band energies (12 atoms, 60 k-points, bands at 29 k-points): 9 s on 4 vCPUs (AMD EPYC).", "r²SCAN+rVV10+SOC single point with band energies (12 atoms, 36 k-points, bands at 15 k-points): 6 s on 16 vCPUs (AMD EPYC).", "Together these used 9.3 vCPU-minutes."]}}